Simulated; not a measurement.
{"formula": "SrAg(HF2)F4", "space_group": "P-1", "property": "effective masses", "method": {"name": "r²SCAN without spin–orbit coupling or phonons, as the bare bands' conductivity masses, averaged over each edge's carriers at 300 K", "program": "The DFT code and BoltzTraP2 26.3.1"}, "notes": ["A carrier's mass is the harmonic mean over directions.", "The distance to the next band is the least at one k-point, among the states within 0.1 eV of the edge.", "Values are capped at 50 mₑ. A heavier mass is only rough, and the interpolation's noise can make it far too light.", "Coordinates of k are in the reciprocal axes of the conventional cell.", "The remaining notes are on the crystal's structure and ground state.", "In our tests on oxides and fluorides of Cu or Ag that is beyond divalent, the gap in r²SCAN was typically 45 to 65% narrower than HSE06's, which may itself be too wide."], "caution": "Some of these results are doubtful; see the notes after them.", "values": {"electron_mass_mₑ": 7.0, "electron_masses_by_direction_mₑ": {"at 19° from [110]": 3.5, "at 25° from [10−1]": 7.7, "at 9° from [1−11]": "over 50"}, "electron_density_of_states_mass_mₑ": 15, "effective_density_of_conduction_states_at_300_K_per_cm3": 1.5e+21, "conduction_bottom_at": "zone-boundary point k = (0.5, −0.5, 0)", "distance_to_the_next_conduction_band_eV": 4.86, "hole_mass_mₑ": 8.4, "hole_masses_by_direction_mₑ": {"along b": 3.1, "at 4° from a": 44, "at 4° from the normal to the ab plane": "over 50"}, "hole_density_of_states_mass_mₑ": 15, "effective_density_of_valence_states_at_300_K_per_cm3": 1.4e+21, "valence_top_at": "zone-boundary point k = (0.5, 0.5, 0.5)", "distance_to_the_next_valence_band_eV": 0.12}, "structure": {"cell": {"a": 4.282, "b": 4.971, "c": 6.055, "alpha": 83.41, "beta": 69.72, "gamma": 89.66}, "sites": [["Ag", "1a", 0, 0, 0], ["Sr", "1h", 0.5, 0.5, 0.5], ["H", "1b", 0, 0, 0.5], ["F", "2i", 0.0187, 0.784, 0.449], ["F", "2i", 0.2587, 0.3312, 0.936], ["F", "2i", 0.3691, 0.8788, 0.7498]], "relaxed_in": "r²SCAN", "starting_structure": "a calculated one from the Alexandria database"}, "ground_state": {"method": "r²SCAN", "program": "dft", "energy_above_hull_meV_per_atom": 12, "magnetic_order": "none"}, "notes_on_the_results": {"notes": ["Electrons, whose edge lies at the zone-boundary point k = (0.5, −0.5, 0): 3.47 mₑ at 19° from [110], 7.65 at 25° from [10−1] and 160 at 9° from [1−11], with a harmonic mean of 7.05. Their density-of-states mass, with all bands and valleys, is 15.4 mₑ. At the edge's own wavevector, the next band lies 7.37 eV higher. Among the states within 0.1 eV of the edge, that vertical distance falls to about 4.86 eV.", "Holes, whose edge lies at the zone-boundary point k = (0.5, 0.5, 0.5): 3.09 mₑ along b, 44.3 at 4° from a and 79 at 4° from the normal to the ab plane, with a harmonic mean of 8.36. Their density-of-states mass, with all bands and valleys, is 14.8 mₑ. At the edge's own wavevector, the next band lies 0.27 eV lower. Among the states within 0.1 eV of the edge, that vertical distance falls to about 0.12 eV.", "The gap of these bands, 2.25 eV, is well under HSE06's with spin–orbit coupling, 3.93, so their edges may be other states than the real ones, or have other shapes.", "The remaining notes are on the crystal's structure and ground state.", "The crystal's relaxation began in space group P1 with 9 atoms in the primitive cell, and ended within 0.03 Å of the higher symmetry of space group P-1."], "on_the_method": {"known_error": "We have no test on bands as narrow as its electrons' and holes', whose masses depend strongly on the functional, and whose real carriers often hop as small polarons."}}, "run_times": {"this_property": ["r²SCAN single point with band energies, 4 runs (9 atoms, 90 k-points): from 5 s (bands at 242 k-points) to 8 s (bands at 320 k-points) on 16 vCPUs (Intel Xeon), summing to 29 s.", "BoltzTraP2, band interpolation and Boltzmann transport (9 atoms, 5 bands, 511 irreducible k-points): 6 s on 4 vCPUs (Intel Xeon).", "Together these used 8.1 vCPU-minutes."]}}